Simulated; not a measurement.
{"material": "amorphous Ge₄₆Sb₁₆Se₃₈", "family": "selector and phase-change alloys", "design": {"base": "Ge", "second": "Se", "second_percent": 38, "third": "Sb", "third_percent": 16, "fourth": null, "fourth_percent": 0}, "nominal_atomic_percent": {"Ge": 46.0, "Sb": 16.0, "Se": 38.0}, "method": "One cell of this glass, which learned potentials quenched from the melt and DFT then relaxed. One cell's values scatter about the glass's. The melts were cooled under a load, which was chosen to bring six trial glasses near their measured densities. So fast a quench leaves more disorder than a real glass has, and the composition may really crystallise or unmix. VASP then calculated the cells in r²SCAN+rVV10 at one k-point, without spin. A cell counts as relaxed if no force is over 0.15 eV/Å. A learned potential proposes how the ions follow a strain or a field, and directions in which it slides are pinned. That can leave one cell's modulus a fifth too high. The moduli are Voigt's averages, an upper bound. Neighbours are counted within 0.4 Å of the sum of their covalent radii but not across four-membered rings, and their means are over the atoms. The mean bond length averages each kind of bond's median. The formation energy is from the elements' crystals and molecules, whose runs had their own cutoff and k-meshes, with no correction. The electrons' responses are plain r²SCAN's. The spectrum is of independent electrons on a finer mesh, with the empty bands raised by HSE06's shift. Tauc's line is fitted where α is 100,000 to 400,000 per cm. The index is at 1550 nm, from that spectrum alone. The index leaves out the defects' absorption, below the Tauc gap or under 0.25 eV in r²SCAN. A nearly gapless cell's index can be a fifth from the others'.", "check_against_measurements": {"summary": "Against measurements on chalcogenide films and glasses, this method's mean error, and its root-mean-square error in a change, were: density 3% low and 4% (32 cases, and 1 with no value); Young's modulus 14% low and 20% (32 cases); index 7% high and 11% (18 cases); dielectric constant κ 4% high and 24% (8 cases, and 2 with no value); Tauc gap 22% low and 29% (27 cases). Over amorphous materials of all sorts, they were 1% high and 2% for 50 bond lengths, and 1% high and 13% for 53 coordination numbers. Between like materials the Tauc gap did no better than predicting no change. There were too few cases to judge dielectric constant κ. No formation energy or thermal conductivity was compared.", "properties": {"density": {"bar": "met", "least_change_taken_as_resolved": "10%"}, "Young's modulus": {"bar": "missed, with an error in a change of 20%, against a bar of 13% and 44% for predicting no change", "least_change_taken_as_resolved": "22%"}, "refractive index": {"bar": "missed, with an error in a change of 11%, against a bar of 3.5% and 22% for predicting no change", "least_change_taken_as_resolved": "13%"}, "mean bond length": {"bar": "missed, with an error in a change of 2.7% among films, against a bar of 2% and 22% for predicting no change", "least_change_taken_as_resolved": "4%"}, "mean coordination number": {"bar": "missed, with an error in a change of 13% (15% among films), against a bar of 10% and 69% for predicting no change", "least_change_taken_as_resolved": "17%"}}, "failed": {"Tauc gap, between like materials": "an error in a change of 29%, against a bar of 9% and 24% for predicting no change"}}, "atoms_in_the_cell": {"Ge": 46, "Sb": 16, "Se": 38}, "density_g_per_cm3": 5.111, "youngs_modulus_gpa": 37.244, "mean_coordination": 3.04, "mean_bond_length_angstrom": 2.532, "formation_energy_ev_per_atom": -0.045, "bulk_modulus_gpa": 25.48, "shear_modulus_gpa": 14.822, "failures": [], "structure_from_the_learned_potential": {"cubic_cell_side_angstrom": 13.904, "positions_angstrom": {"Ge": [[11.159, 5.71, 5.81], [9.018, 13.5, 11.927], [1.66, 2.326, 3.402], [11.043, 2.817, 4.568], [7.091, 0.997, 2.466], [0.064, 9.903, 13.767], [9.305, 7.091, 10.589], [6.212, 7.492, 8.211], [0.759, 13.766, 6.543], [3.092, 6.504, 5.466], [4.395, 9.268, 7.882], [3.808, 1.736, 8.977], [8.997, 2.126, 1.132], [8.286, 1.874, 12.664], [0.228, 9.487, 3.796], [13.682, 3.492, 7.262], [12.984, 4.224, 4.968], [11.472, 12.939, 12.008], [1.324, 3.468, 10.778], [3.384, 8.393, 1.119], [10.597, 11.154, 8.574], [1.801, 1.984, 7.317], [5.14, 1.118, 5.669], [10.391, 3.769, 2.406], [5.831, 7.237, 2.739], [11.645, 9.76, 6.597], [7.383, 9.869, 11.771], [11.989, 11.69, 2.244], [12.171, 0.16, 6.513], [2.467, 8.258, 9.092], [1.06, 6.445, 12.163], [0.479, 4.547, 2.934], [2.331, 1.061, 13.395], [4.058, 7.9, 10.962], [7.947, 13.046, 3.894], [0.271, 9.526, 9.513], [7.326, 10.213, 6.022], [4.649, 0.283, 1.953], [4.14, 13.355, 10.05], [9.309, 6.017, 2.342], [10.224, 12.529, 6.581], [5.573, 13.367, 12.194], [11.433, 7.069, 13.089], [6.298, 8.061, 5.042], [8.032, 1.794, 8.707], [9.72, 10.491, 5.241]], "Sb": [[0.11, 5.291, 9.217], [8.085, 10.502, 9.207], [9.604, 3.632, 6.655], [1.628, 13.085, 11.028], [12.828, 7.441, 6.992], [7.516, 11.949, 13.48], [1.046, 13.626, 3.804], [7.639, 7.371, 12.701], [1.842, 10.642, 1.895], [9.635, 8.19, 0.756], [11.561, 2.145, 8.214], [8.812, 7.932, 8.152], [4.35, 11.972, 7.709], [12.425, 1.303, 13.14], [1.518, 11.894, 8.339], [10.371, 4.708, 10.232]], "Se": [[5.923, 1.748, 12.882], [11.66, 10.969, 13.581], [0.523, 7.329, 4.873], [12.548, 3.781, 1.406], [11.223, 4.71, 12.657], [9.556, 11.372, 2.952], [8.083, 3.451, 10.769], [3.788, 12.863, 0.056], [3.932, 8.935, 5.472], [13.648, 7.407, 0.213], [7.026, 5.342, 1.984], [5.911, 6.024, 6.302], [7.655, 13.55, 9.914], [10.57, 0.32, 0.929], [5.699, 9.048, 1.185], [8.406, 0.097, 6.087], [9.546, 7.008, 4.516], [12.299, 12.218, 9.877], [6.456, 2.555, 4.109], [5.004, 10.055, 11.377], [3.389, 2.334, 1.628], [12.059, 9.214, 2.701], [3.635, 13.044, 3.826], [5.762, 2.606, 7.823], [3.416, 6.801, 13.04], [11.447, 8.167, 10.972], [0.314, 1.371, 10.258], [13.554, 10.943, 5.629], [2.422, 6.031, 8.175], [1.374, 9.979, 11.739], [11.83, 0.608, 4.161], [0.345, 0.052, 0.566], [3.666, 3.295, 10.739], [5.692, 6.308, 10.201], [6.313, 11.351, 4.102], [1.02, 4.102, 13.034], [3.114, 2.818, 5.393], [3.533, 6.474, 2.673]]}}, "structure_relaxed_by_dft": {"cubic_cell_side_angstrom": 13.913, "positions_angstrom": {"Ge": [[11.202, 5.838, 5.894], [8.907, 13.665, 11.808], [1.663, 2.401, 3.517], [11.115, 2.953, 4.592], [7.064, 0.995, 2.517], [0.29, 9.876, 0.035], [9.415, 7.085, 10.569], [6.28, 7.487, 8.105], [0.744, 13.804, 6.578], [3.371, 6.467, 5.465], [4.467, 9.227, 7.739], [3.813, 1.721, 9.03], [8.933, 2.175, 1.174], [8.174, 1.936, 12.732], [0.077, 9.545, 3.717], [13.68, 3.551, 7.341], [13.041, 4.378, 5.033], [11.281, 12.954, 11.968], [1.214, 3.389, 10.776], [3.048, 7.857, 1.306], [10.514, 11.275, 8.558], [1.772, 1.998, 7.42], [5.017, 1.079, 5.679], [10.441, 3.785, 2.389], [5.915, 7.067, 2.664], [11.656, 9.917, 6.603], [7.417, 9.858, 11.766], [12.351, 11.29, 1.128], [12.148, 0.176, 6.521], [2.567, 8.225, 9.042], [1.122, 6.335, 12.18], [0.498, 4.602, 2.944], [2.277, 1.425, 13.475], [4.101, 7.818, 10.945], [8.015, 13.037, 3.843], [0.416, 9.516, 9.554], [7.403, 10.186, 5.946], [4.645, 0.315, 1.926], [4.144, 13.361, 10.161], [9.458, 6.061, 2.286], [10.132, 12.644, 6.598], [5.501, 13.309, 12.325], [11.578, 7.212, 13.141], [6.534, 8.021, 4.872], [7.963, 2.034, 8.838], [9.748, 10.609, 5.207]], "Sb": [[0.025, 5.354, 9.309], [8.026, 10.485, 9.183], [9.643, 3.735, 6.682], [1.574, 12.994, 11.037], [12.85, 7.611, 7.087], [7.635, 11.967, 13.429], [1.065, 13.699, 3.81], [7.73, 7.348, 12.679], [2.04, 10.381, 2.117], [9.634, 8.264, 0.73], [11.551, 2.153, 8.236], [8.896, 7.978, 8.12], [4.484, 11.962, 7.831], [12.266, 1.272, 13.255], [1.602, 11.897, 8.33], [10.404, 4.631, 10.418]], "Se": [[5.806, 1.749, 12.897], [10.69, 10.931, 13.183], [0.524, 7.539, 4.999], [12.627, 3.604, 1.46], [11.105, 4.844, 12.877], [9.857, 11.71, 3.092], [7.994, 3.667, 11.023], [3.723, 12.892, 0.109], [4.104, 8.94, 5.311], [13.804, 7.323, 0.301], [7.233, 5.247, 1.883], [6.01, 5.999, 6.171], [7.546, 13.713, 9.834], [10.44, 0.314, 1.013], [5.387, 8.77, 1.127], [8.391, 0.232, 6.005], [9.573, 7.059, 4.488], [12.252, 12.202, 9.887], [6.328, 2.55, 4.128], [5.01, 9.974, 11.543], [3.405, 2.404, 1.718], [11.928, 9.232, 2.534], [3.684, 13.191, 3.903], [5.731, 2.679, 7.904], [3.532, 6.386, 12.779], [11.557, 8.15, 10.951], [0.248, 1.27, 10.219], [13.445, 11.115, 5.461], [2.324, 5.954, 8.282], [1.551, 9.769, 11.825], [11.863, 0.735, 4.18], [0.344, 0.135, 0.527], [3.573, 3.313, 10.77], [5.741, 6.288, 10.066], [6.327, 11.405, 4.111], [0.856, 3.923, 13.057], [3.106, 2.891, 5.496], [3.814, 5.959, 2.999]]}}, "run_times": ["melt and quench on a learned NEP in LAMMPS, and an anneal on PET-MAD-S 1.6, 6 runs (100 atoms): 921 to 1,628 s each on 4 vCPUs (AMD EPYC).", "r²SCAN+rVV10 relaxation in VASP, 6 runs (100 atoms): 739 to 1,120 s each on 16 vCPUs (AMD EPYC, Intel Xeon).", "r²SCAN response to a field in VASP, with no result, 2 runs: 130 to 5,190 s each on 16 vCPUs (AMD EPYC, Intel Xeon).", "r²SCAN+rVV10 elastic constants in VASP, 6 runs (100 atoms): 582 to 936 s each on 16 vCPUs (AMD EPYC, Intel Xeon).", "HSE06 levels in VASP, 4 runs (100 atoms): 95 to 155 s each on 16 vCPUs (AMD EPYC, Intel Xeon).", "r²SCAN optical spectrum in VASP, 4 runs (100 atoms): 285 to 610 s each on 16 vCPUs (AMD EPYC, Intel Xeon).", "r²SCAN response to a field in VASP, 2 runs (100 atoms): 1,699 to 2,162 s each on 16 vCPUs (AMD EPYC, Intel Xeon).", "r²SCAN+rVV10 force constants in VASP, 2 runs (100 atoms): 472 to 513 s each on 16 vCPUs (AMD EPYC)."]}